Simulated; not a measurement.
{"formula": "Mn2Si2O7", "space_group": "Cmcm", "property": "magnetic ground state among collinear orders", "method": {"name": "r²SCAN+U (U = 1.7 eV on Mn)", "program": "dft", "known_error": "On oxides and halides with a U in our tests, it told rightly whether a magnet has a net moment or is an antiferromagnet in 158 of 184, missed measured ordered moments by 0.3 μB on average, and gave an order to 10 of 11 that really have none. Its competing phases and elements may have used any of our builds. Put on one zero, their energies agreed within 0.13 meV per atom in nine of ten, but about one magnetic run in fifty ended in another state."}, "notes": ["The moments are spins alone, and a site's is that within a sphere whose radius is about 0.4 of its atom's shortest bond.", "A label such as Mn1 counts that element's sites, in the structure's order.", "In our tests on oxides, the gap in r²SCAN with a U missed measured ones by 0.5 eV on average, and was about as often too wide as too narrow."], "caution": "Some of these results are doubtful; see the notes after them.", "structure": {"cell": {"a": 5.272, "b": 8.201, "c": 12.307}, "sites": [["Mn", "4a", 0, 0, 0], ["Mn", "4c", 0, 0.0312, 0.25], ["Si", "8f", 0, 0.3393, 0.6321], ["O", "4c", 0, 0.7619, 0.25], ["O", "8f", 0, 0.2177, 0.5332], ["O", "16h", 0.245, 0.0462, 0.1356]], "relaxed_in": "r²SCAN+U (U = 1.7 eV on Mn)", "starting_structure": "a calculated one from the Alexandria database"}, "values": {"magnetic_order": "antiferromagnetic", "kind_of_order_is_decided_in_this_method": true, "net_moment_μB_per_formula_unit": 0.0, "site_moments_μB": {"Mn1": [3.25, -3.25], "Mn2": [3.34, -3.34], "O1": [0.04, -0.04]}, "list_of_orders": [{"order": "the ground state's order (spins opposed in none of the Mn1–Mn2 pairs at 3.09 Å and half of the Mn1–Mn1 pairs at 4.87 Å)", "energy_meV_per_magnetic_atom": -2.6}, {"order": "spins opposed in none of the Mn1–Mn2 pairs at 3.09 Å and all of the Mn1–Mn1 pairs at 4.87 Å", "energy_meV_per_magnetic_atom": -2.3}, {"order": "parallel spins", "energy_meV_per_magnetic_atom": 0}, {"order": "spins opposed in all of the Mn1–Mn2 pairs at 3.09 Å and half of the Mn1–Mn1 pairs at 4.87 Å", "energy_meV_per_magnetic_atom": 16.4}]}, "ground_state": {"method": "r²SCAN+U", "program": "dft", "energy_above_hull_meV_per_atom": 92}, "notes_on_the_results": {"notes": ["By their coarse meshes of k-points, the list's energies can be several meV off.", "Spins are parallel out to 3.09 Å, and opposed in half of the Mn1–Mn1 pairs at 4.87 Å and in half of the Mn2–Mn2 pairs at 4.87 Å. The spins form alternating (110) layers, 4.4 Å apart.", "This is the lowest state found from 11 collinear starts. The list's distances and energies, per Mn, are from rougher runs with fewer k-points, on the structure relaxed from parallel spins. With the full k-points, and relaxed only where that promised a gain, this state lies 2.6 meV per Mn below parallel spins. Relaxing this order promised next to no gain, so its structure is the one to which the parallel start relaxed. The list leaves out further states, from +6.3 up.", "The electrons with a U may settle in several states, and this is the lowest that a search found in this cell."]}}